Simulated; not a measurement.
{"title": "A matched pair for the selective deposition of Cu: Cu(dmap)₂, with no inhibitor, on TiN(100) and on Si₃N₄", "precursor": "Cu(dmap)₂ [bis(1-dimethylamino-2-propoxo)copper]", "co-reactant": "H₂ [hydrogen]", "series": ["Selective deposition: each precursor, with no inhibitor, on two surfaces. The first is bare TiN(100), and the second is amorphous Si₃N₄ with 4.3 NH₂ and 4.3 NH per nm²"], "method": "Plane-wave PAW DFT, on periodic slabs. Learned potentials quenched any glass and proposed the poses and paths, and r²SCAN+rVV10 refined the lowest, so it gives the structures, bond lengths and charges. The other functionals' energies are single points on those structures, with hybrids only where the slab has a gap. A lower pose or path may exist, and only a few sorts of first reaction were searched.", "known_errors": "Such calculations failed our test of whether they predict a measured selectivity. A kinetic rule, which we fixed beforehand, turned their energies into a call of growth on one surface, on the other, or with no selectivity. It was right for 22 of 50 published cases (44%), where always saying “no selectivity” is right for 25. Of the 25 selective cases it got 6 and had 3 backwards, and it called 9 of the other 25 selective. Where all the functionals agreed it was right for 19 of 38. On 24 further cases it got 11, as does that same guess. This tests the slabs, the energies and that rule together, and says nothing of any one energy's accuracy. The simpler comparisons of rates that are given here weren't tested themselves, and neither they nor the methods' agreement should be read as a forecast of whether or where a film grows. Each surface is one small, ideal patch, which is taken to stay as it is. A rate is that of the most reactive site that was found, however scarce, so a face with few such sites can seem as reactive as one with many. Steps, grain boundaries, dirt, later reactions, the precursor's decomposition in the gas and the growth of nuclei are left out, so a ratio of first steps' rates isn't a film's selectivity. This method's transition states missed our check against measurements: r²SCAN+rVV10 put 18 of 19, mostly of small molecules on silicon and metals, lower against the gas than experiments do, and was off by 0.38 eV on average (76% of their mean size, or 3.7 decades in a rate at 250 °C), and rev-vdW-DF2 by 0.30 eV (59%). A second check judged r²SCAN+rVV10's mean errors by pass marks that we fixed beforehand. Its measurements are mostly of small molecules, and its desorptions mostly of weakly bound ones, near 200 K. The 55 free-energy barriers to desorption from metals were 22% off, mostly too high, which passes, but is no better than guessing one value for all (rev-vdW-DF2 was 30% off, mostly too low, and misses). Without Au and Ag r²SCAN+rVV10's error is 32%, which would miss. The 31 on bare oxides and graphite were 18% off, which passes (rev-vdW-DF2 was 29% off, and misses). The 20 prefactors of desorption were 1.5 decades off, mostly too high, which only just passes, but is no better than guessing one value for all. The 16 free-energy barriers to a first reaction on metals were 26% off, mostly too low, which misses (rev-vdW-DF2 was 26% off, mostly too low, and misses). The 14 free-energy barriers to a layer's decomposition on metals were 51% off, mostly too high, which misses, and is no better than guessing one value for all (rev-vdW-DF2 was 50% off, and misses). The worst was four times too high, in a perfect layer that left its fragments no free site, and 3 more layers gave no value. The 10 chances that a precursor reacts at a collision were 4.2 decades off, too high in 8, which misses, and is no better than guessing one value for all (rev-vdW-DF2 was 4.0 decades off, too high in 8, and misses). About half of those references are our estimates from the dose that saturates a face, whereas the calculation is for its best site. The 12 chances that H₂ or CH₄ reacts at a collision with a metal were 1.6 decades off, too high in 12, which passes (rev-vdW-DF2 was 1.0 decades off, too high in 10, and passes). The 43 full layers' densities were 27% off, which misses. On metals the outcome was right for 42 of 43 molecules that react on heating, and 18 of 27 that leave whole, which misses. Another 5 of its slowest cases hadn't ended. No rate was checked for a precursor of Mo, Ru or Hf, on a native oxide, or for any precursor on a layer. The Si₃N₄ slab isn't in its lowest form. The values here count from the slab as it was prepared, unless they say otherwise.", "definitions": "Energies are electronic ones, in eV, with no zero-point term. A binding energy, a top and a reaction energy count from the surface and the molecule apart, and are negative where they lie lower. A reaction's top is its highest saddle, or what stands in for one, and its products may lie higher still. Its barrier is that top above the whole molecule's bound state, as it's given. No barrier was searched between that state and the gas or a path's start, so the desorption barrier is taken as the binding's size. A reaction's values are those of the site where its path was followed, and its product may lie lower at another. A table of the fastest reaction's rates takes each method's own fastest at each temperature. A star marks what is bound to the surface, and ·H a molecule or ligand that has taken up a hydrogen.", "rates": {"about": "Rates are by transition-state theory, from each named method's energies on r²SCAN+rVV10's structures, with a value for each temperature. The spread is the range of the methods' logarithms. rev-vdW-DF2 and optB88-vdW are close kin, so their agreement shows little. Gases are ideal, with their translation, rigid rotation, symmetry number and spin. Calculated vibrations are r²SCAN+rVV10's harmonic ones, of the whole molecule and of the surface's light atoms that it engages. A small imaginary one counts as real, and any under 50 cm⁻¹ is raised to that. Estimated vibrations come from a rule of ours, which turns a gas's rigid motions into soft vibrations and is fitted to calculated ones, so their prefactors are only typical ones. On 919 calculated states, most of them outside that fit, it misses the free energy's thermal part by 12% on average (about 13-fold in a rate at 280 °C), and by far more with bulky ligands, so it's shifted to match a like calculated state where there is one. Every site is taken to cover 0.2 nm², to match the calculated one, to ignore its neighbours and to trap each molecule that strikes it while it's empty. Desorption follows from that by detailed balance. “At once” marks a constant over kT/h, about 10¹³ s⁻¹, where this theory fails and no spread is given. A reaction's rate is how fast an unreacted site is converted for good, if that were its only reaction. A product can fall back until its by-product leaves, or until a further step uses it up, which is assumed to take a second. Only the time that a site spends unreacted is counted, so a rate can exceed that step's. An H atom that splits off an arriving molecule on a metal is assumed not to return. The rate includes the wait for a molecule, so it can't exceed the collisions, and methods that all reach that limit may still differ on the barrier. Tunnelling, other conformers and a weakly bound molecule's free gliding are left out, so the spread isn't the whole error. These are single steps on an ideal face, and not rates of growth.", "celsius": [150, 250, 350], "pressures_Pa": {"precursor": 10, "co-reactant": 100}}, "surfaces": {"TiN(100)": {"is": "bare TiN(100)", "work_function_eV": {"r²SCAN+rVV10": 2.78}}, "Si₃N₄": {"is": "amorphous Si₃N₄ with 4.3 NH₂ and 4.3 NH per nm²", "note": "This is one patch of 1.2 nm² of one glass, whose sites differ from each other and from other patches'. Its top has tetrahedra that share an edge, which may be unusually reactive.", "slab's_band_edges_from_the_vacuum_eV": {"r²SCAN+rVV10": {"highest_filled": -4.53, "lowest_empty": -0.76}, "HSE06-D3(BJ)": {"highest_filled": -5.15, "lowest_empty": -0.75}}}}, "precursor_on_the_clean_surfaces": {"TiN(100)": {"cell": "1.78 nm², 160 atoms before the gas, 3×3 k-points and 540 eV", "doubts": ["Some of these results are doubtful; see the notes after them."], "whole_molecule": {"held_by": "2 bonds between its O and the face's Ti, 1 bond between its Cu and the face's N and 1 bond between its N and the face's Ti", "shortest_distances_Å": {"its O to the face's Ti": 1.96, "its Cu to the face's N": 1.9, "its N to the face's Ti": 2.45}, "its_most_stretched_bond": "Cu–N, by 134%", "bader_charge_of_the_bound_molecule_e": -0.7, "binding_energy_eV": {"r²SCAN+rVV10": -4.4, "rev-vdW-DF2": -4.01, "optB88-vdW": -4.36, "spread": "0.39 eV (9%)"}, "vibrations": "calculated", "desorption": {"log10_prefactor_per_second_at_250_C": 20.0, "log10_rate_constant_per_second": {"r²SCAN+rVV10": [-31.4, -21.5, -14.9], "rev-vdW-DF2": [-26.8, -17.8, -11.7], "optB88-vdW": [-31.0, -21.2, -14.6], "spread": [4.6, 3.7, 3.2]}}}, "fastest_reaction_by_r²SCAN+rVV10_at_250_C": {"equation": "Cu(dmap)₂ → Cu(dmap)* + dmap*", "doubts": ["Some of these results are doubtful; see the notes after them."], "sort": "scission of its Cu–dmap bond", "lengths_at_its_top_Å": {"Cu–O, parting": 3.34, "Cu–N, parting": 4.81}, "bader_charge_of_the_gas's_atoms_at_its_end_e": -0.81, "barrier_eV": {"r²SCAN+rVV10": 0.78, "rev-vdW-DF2": 0.66, "optB88-vdW": 0.69, "spread": "0.12 eV (15%)"}, "top_eV": {"r²SCAN+rVV10": -3.61, "rev-vdW-DF2": -3.34, "optB88-vdW": -3.67, "spread": "0.33 eV (9%)"}, "reaction_energy_eV": {"r²SCAN+rVV10": -4.11, "rev-vdW-DF2": -3.8, "optB88-vdW": -4.14, "spread": "0.34 eV (8%)"}, "vibrations": "calculated", "log10_prefactor_per_second_at_250_C": 13.0, "notes_on_the_results": {"doubts": ["By r²SCAN+rVV10 at 250 °C its product mostly falls back, so its rate rests on the assumed further step, and would be higher if that is quicker.", "One of its bonds parts where no saddle was located, so its saddle is that of another stage."]}}, "log10_rate_of_the_fastest_reaction_per_site_per_second": {"r²SCAN+rVV10": [-3.0, -2.4, -2.0], "rev-vdW-DF2": [-2.1, -1.6, -1.3], "optB88-vdW": [-2.2, -1.8, -1.4], "spread": [0.9, 0.8, 0.7]}, "other_reactions": [{"equation": "Cu(dmap)₂ → C₁₀H₂₃CuN₂O₂* + H*, by C–H scission, with the H going to the face's N", "r²SCAN+rVV10": {"top_eV": -3.01, "reaction_energy_eV": -3.1}, "notes_on_the_results": {"doubts": ["At 250 °C its product mostly falls back."]}}], "notes_on_the_results": {"doubts": ["The bound molecule has a bond far longer than in the gas (Cu–N, by 134%), so it's only loosely called whole. Its binding, and the barriers that count from it, are those of a molecule that has already opened or partly come apart."]}}, "Si₃N₄": {"cell": "2.33 nm², 210 atoms before the gas, 1×1 k-points and 540 eV", "whole_molecule": {"held_by": "2 hydrogen bonds between its O and the face's H", "shortest_distances_Å": {"its O to the face's H": 1.89}, "bader_charge_of_the_bound_molecule_e": 0.0, "binding_energy_eV": {"r²SCAN+rVV10": -1.33, "rev-vdW-DF2": -1.16, "optB88-vdW": -1.48, "HSE06-D3(BJ)": -1.47, "ωB97M-V": -1.44, "spread": "0.32 eV (24%)"}, "vibrations": "calculated", "desorption": {"log10_prefactor_per_second_at_250_C": 18.6, "log10_rate_constant_per_second": {"r²SCAN+rVV10": [4.1, 6.8, 8.7], "rev-vdW-DF2": [6.0, 8.4, 10.0], "optB88-vdW": [2.2, 5.4, 7.5], "HSE06-D3(BJ)": [2.4, 5.5, 7.6], "ωB97M-V": [2.7, 5.7, 7.8], "spread": [3.8, 3.0, 2.5]}}}, "fastest_reaction_by_r²SCAN+rVV10_at_250_C": {"equation": "N–H* + Cu(dmap)₂ → N–Cu(dmap)* + Hdmap", "sort": "exchange of its dmap with the face's N–H", "lengths_at_its_top_Å": {"N–H, parting": 1.5, "H–O, forming": 1.09, "Cu–N, forming": 2.14}, "barrier_eV": {"r²SCAN+rVV10": 0.75, "rev-vdW-DF2": 0.77, "optB88-vdW": 0.74, "HSE06-D3(BJ)": 0.73, "ωB97M-V": 0.73, "spread": "0.04 eV (5%)"}, "top_eV": {"r²SCAN+rVV10": -0.57, "rev-vdW-DF2": -0.39, "optB88-vdW": -0.74, "HSE06-D3(BJ)": -0.74, "ωB97M-V": -0.71, "spread": "0.35 eV (61%)"}, "reaction_energy_with_the_by_product_in_the_gas_eV": {"r²SCAN+rVV10": 0.23, "rev-vdW-DF2": 0.26, "optB88-vdW": 0.16, "HSE06-D3(BJ)": -0.08, "ωB97M-V": 0.08, "spread": "0.34 eV (148%)"}, "desorption_barrier_of_the_by_product_eV": {"r²SCAN+rVV10": 1.06, "rev-vdW-DF2": 0.93, "optB88-vdW": 1.2, "HSE06-D3(BJ)": 0.96, "ωB97M-V": 1.1, "spread": "0.27 eV (25%)"}, "vibrations": "calculated", "log10_prefactor_per_second_at_250_C": 11.7}, "log10_rate_of_the_fastest_reaction_per_site_per_second": {"r²SCAN+rVV10": [1.2, 1.9, 1.5], "rev-vdW-DF2": [1.0, 0.6, 0.1], "optB88-vdW": [0.4, 2.6, 2.6], "HSE06-D3(BJ)": [3.3, 3.8, 2.9], "ωB97M-V": [1.8, 3.2, 2.6], "spread": [2.9, 3.2, 2.8]}}}, "co_reactant_on_the_clean_surface": {"TiN(100)": {"cell": "1.16 nm², 104 atoms before the gas, 3×3 k-points and 510 eV", "whole_molecule": {"held_by": "no bond or hydrogen bond, going by distances", "shortest_distances_Å": {"its H to the face's Ti": 2.24}, "bader_charge_of_the_bound_molecule_e": -0.02, "binding_energy_eV": {"r²SCAN+rVV10": -0.18, "rev-vdW-DF2": -0.12, "optB88-vdW": -0.13, "spread": "0.06 eV (33%)"}, "vibrations": "calculated", "desorption": {"log10_rate_constant_per_second": {"r²SCAN+rVV10": ["at once", "at once", "at once"], "rev-vdW-DF2": ["at once", "at once", "at once"], "optB88-vdW": ["at once", "at once", "at once"]}}}, "fastest_reaction_by_r²SCAN+rVV10_at_250_C": {"equation": "H₂ → H* + H*, on the face's metal atoms", "doubts": ["Some of these results are doubtful; see the notes after them."], "sort": "scission of its H–H bond on the face's metal atoms", "lengths_at_its_top_Å": {"H–H, parting": 1.4}, "bader_charge_of_the_gas's_atoms_at_its_end_e": -1.01, "barrier_eV": {"r²SCAN+rVV10": 1.18, "rev-vdW-DF2": 1.27, "optB88-vdW": 1.26, "spread": "0.09 eV (8%)"}, "top_eV": {"r²SCAN+rVV10": 1.01, "rev-vdW-DF2": 1.16, "optB88-vdW": 1.13, "spread": "0.15 eV (15%)"}, "reaction_energy_eV": {"r²SCAN+rVV10": 0.34, "rev-vdW-DF2": 0.64, "optB88-vdW": 0.52, "spread": "0.30 eV (88%)"}, "vibrations": "calculated", "log10_prefactor_per_second_at_250_C": 12.2, "notes_on_the_results": {"doubts": ["By r²SCAN+rVV10 at 250 °C its H could return within a second, so its rate holds only if that H is carried off."]}}, "log10_rate_of_the_fastest_reaction_per_site_per_second": {"r²SCAN+rVV10": [-7.3, -5.1, -3.6], "rev-vdW-DF2": [-9.1, -6.6, -4.8], "optB88-vdW": [-8.8, -6.3, -4.6], "spread": [1.8, 1.5, 1.2]}, "other_reactions": [{"equation": "H₂ → H* + H*, with one H going to the face's N", "r²SCAN+rVV10": {"top_eV": 0.68, "reaction_energy_eV": 0.59}, "notes_on_the_results": {"doubts": ["At 250 °C its product mostly falls back."]}}]}}, "comparison": {"about": "These are calculated steps on ideal slabs, and no forecast of whether or where a film grows, even where the methods agree. A rule that we built on such steps called 22 of 50 published cases of selective deposition rightly (44%), where always saying “no selectivity” gets 25. What follows comes from the same states as the rates above. The precursor's uptake is how often an empty site gains it for at least a second. Where the bound molecule stays that long, every collision is assumed to count, less any that a calculated saddle before that state turns back. Otherwise it's the collisions times the chance of its likeliest reaction that leaves its central atom there. It has a range where a product can fall back or carry that atom off, or where the whole molecule, if it ignored its neighbours, would fill most sites but leaves within a second, as the further step that uses that state up takes a second or no time. Where r²SCAN+rVV10 has a by-product leave within that second, its calculated exit is the further step, and gives no range.", "log10_of_the_precursor's_uptake_on_TiN(100)_over_that_on_Si₃N₄": {"r²SCAN+rVV10": ["0.0 to 2.6", 2.2, 2.6], "rev-vdW-DF2": [3.2, 3.5, 4.0], "optB88-vdW": ["0.0 to 1.9", 1.5, 1.5], "spread": [3.2, 2.0, 2.5]}, "at_250_C": "By r²SCAN+rVV10, on TiN(100) the precursor binds by 4.4 eV and stays, and is assumed to be taken up at every collision, which is an upper limit, as any barrier on its way in is left out. On TiN(100) its bound state already has a bond far longer than in the gas, and so is partly reacted. On Si₃N₄ the precursor is taken up by reacting (N–H* + Cu(dmap)₂ → N–Cu(dmap)* + Hdmap), at about 10^2 s⁻¹. Its calculated uptake is at least tenfold faster on TiN(100) by all 3 methods. It's over 1 s⁻¹ on both by all 3 methods."}, "run_times": {"about": "Measured hours of all the calculations that this pair draws on, most of which other records share. A card is a GPU.", "programs": ["dft", "dft", "PET-MAD-S 1.6.0", "dft-python", "simple-dftd3 1.7"], "r²SCAN+rVV10": {"core_hours": 2193.22}, "rev-vdW-DF2": {"core_hours": 58.35}, "optB88-vdW": {"core_hours": 84.58}, "HSE06-D3(BJ)": {"core_hours": 28.82, "card_hours": 0.01}, "ωB97M-V": {"core_hours": 122.27, "card_hours": 0.01}, "searches, and other runs": {"core_hours": 536.38, "card_hours": 0.06}}}